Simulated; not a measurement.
{"formula": "Mn2HfGe4O12", "space_group": "P4/nbm", "property": "effective masses", "method": {"name": "r²SCAN+U without spin–orbit coupling or phonons, as the bare bands' conductivity masses, averaged over each edge's carriers at 300 K", "program": "The DFT code and BoltzTraP2 26.3.1"}, "notes": ["A carrier's mass is the harmonic mean over directions.", "The distance to the next band is the least at one k-point, among the states within 0.1 eV of the edge.", "The moments are held in their order, which a real crystal may have lost at 300 K. Another order, even of nearly the same energy, can halve or double a heavy mass.", "These masses can depend strongly on the U, and with the same U two codes differed by a quarter in one of our tests. Real carriers in such a crystal may hop as small polarons, which are left out.", "The remaining notes are on the crystal's structure and ground state.", "In our tests on oxides of divalent Mn or Ni, the gap in r²SCAN with a U was mostly too narrow, by up to 1.8 eV.", "r²SCAN+U can choose the wrong magnetic order, or give one to a crystal that really has none."], "caution": "Some of these results are doubtful; see the notes after them.", "structure": {"origin_choice": 2, "cell": {"a": 9.665, "c": 4.861}, "sites": [["Mn", "4e", 0, 0, 0], ["Hf", "2a", 0.25, 0.25, 0], ["Ge", "8l", 0.5156, 0.25, 0.5], ["O", "8m", 0.126, 0.874, 0.337], ["O", "16n", 0.074, 0.1687, 0.2365]], "relaxed_in": "r²SCAN+U (U = 1.7 eV on Mn)", "starting_structure": "a guess, made by putting other elements into another crystal's structure, and relaxing or resizing it with learned potentials"}, "values": {"electron_mass_mₑ": 0.39, "electron_masses_by_direction_mₑ": {"in the ab plane": 0.39, "along c": 0.4}, "electron_density_of_states_mass_mₑ": 0.39, "effective_density_of_conduction_states_at_300_K_per_cm3": 6e+18, "conduction_bottom_at": "Γ", "distance_to_the_next_conduction_band_of_its_spin_eV": 1.06, "hole_mass_mₑ": 14, "hole_masses_by_direction_mₑ": {"in the ab plane": 16, "along c": 12}, "hole_density_of_states_mass_mₑ": 10, "effective_density_of_valence_states_at_300_K_per_cm3": 8.1e+20, "valence_top_at": "Γ", "distance_to_the_next_valence_band_of_its_spin_eV": 0.0}, "ground_state": {"method": "r²SCAN+U", "program": "dft", "energy_above_hull_meV_per_atom": 0, "magnetic_order": "antiferromagnetic"}, "notes_on_the_results": {"on_the_method": {"known_error": "We have no test on magnets or on bands as narrow as its holes', whose masses depend strongly on the functional and the U, and whose real carriers often hop as small polarons."}}, "run_times": {"this_property": ["r²SCAN+U single point with band energies, 6 runs (38 atoms, 80 k-points, spin-polarised): from 81 s (bands at 49 k-points) to 7.3 min (bands at 320 k-points) on 16 vCPUs (Intel Xeon), summing to 21 min.", "BoltzTraP2, band interpolation and Boltzmann transport (38 atoms, 6 bands, 253 irreducible k-points): 6 s on 4 vCPUs (Intel Xeon).", "Together these used 5.6 vCPU-hours."]}}